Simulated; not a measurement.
{"formula": "ScI3", "space_group": "R-3", "property": "point defect", "of": {"defect": "Hf on Sc's site"}, "method": {"name": "r²SCAN+rVV10 supercell at one k-point, searched from several starting structures in PBEsol, corrected for its size, and set against HSE06's band edges", "program": "VASP 6.6.1, with our DFT code for the band edges and the permittivity, and pydefect 0.10.1 for the correction"}, "notes": ["Charges from +1 to −1 were calculated, in a supercell of 48 atoms whose images lie 12.9 Å apart. There, at one mean-value k-point, away from Γ, VASP relaxed twelve defect structures with PBEsol, and then, with r²SCAN+rVV10, the best at each charge that the defect held. A relaxation stops, often at its first step in the second functional, once it is predicted to gain under 4 meV more in the first or 8 meV in the second, and that gain is counted. One that runs out of steps may have up to 50 meV left. The size correction (after Kumagai and Oba) uses a static permittivity of 5.0 to 10.1 by axis.", "Spin–orbit coupling is left out, though it is strong in the 5d shell of Hf, so any level or spin that involves that shell is less sure.", "The remaining notes are on the crystal's structure and ground state.", "The gap of a halide in r²SCAN+rVV10 is typically 25 to 35% too narrow, by our tests.", "With spin–orbit coupling a gap in r²SCAN+rVV10 is usually too narrow, so it needn't be nearer the real one than the gap without."], "caution": "Some of these results are doubtful; see the notes after them.", "values": {"host_band_gap_eV": 3.04, "stable_charges": [1, 0], "further_charges_may_be_stable": true, "transition_levels": [{"charges": "+1/0", "above_valence_band_eV": 2.23, "below_conduction_band_eV": 0.81}], "formation_energy_with_fermi_level_at_valence_band_top_eV": {"+1": -1.82, "0": 0.4, "-1": 3.54}, "formation_energy_with_fermi_level_in_mid_gap_eV": -0.3, "growth_for_these_energies": {"favours_the_defect": "most", "chemical_potentials_from_elements_at_0_K_eV": {"Hf": -0.62, "Sc": -2.37}, "in_equilibrium_with": ["solid HfI₃ from the Materials Project"]}, "unpaired_electrons": {"+1": 0, "0": 1}, "capture_of_a_carrier": {"charge_before": 0, "captures": "hole", "zero_phonon_line_eV": 2.23, "relaxation_energy_eV": 0.48, "mean_phonon_energy_meV": 20, "huang_rhys_factor": 24.4, "classical_barrier_to_nonradiative_capture_eV": 1.61, "emission_peak_if_radiative_eV": 1.75, "emission_width_at_300_K_eV": 0.38}}, "structure": {"cell": {"a": 7.173, "c": 20.402}, "sites": [["Sc", "6c", 0, 0, 0.1664], ["I", "18f", 0.0007, 0.3459, 0.4182]], "relaxed_in": "r²SCAN+rVV10", "starting_structure": "a calculated one from the Materials Cloud three-dimensional crystals database, as copied in the data set Massive Atomic Diversity"}, "ground_state": {"method": "r²SCAN+rVV10", "program": "our DFT code", "energy_above_hull_meV_per_atom": 0, "magnetic_order": "none"}, "notes_on_the_results": {"notes": ["Aligned by the mean electrostatic potential, HSE06's valence-band top lies 0.31 eV below r²SCAN+rVV10's, and its conduction-band bottom 0.40 eV above r²SCAN+rVV10's, whose gap is 2.33 eV with the supercell's settings. These values leave out spin–orbit coupling, which narrows the ground state's gap by 0.35 eV. Unless it is said below, a deep level stays put while those edges move, so its depth changes by that edge's shift.", "No negative state was found to be stable in the gap (though the crossing (0/−1) lies only 0.10 eV inside the conduction band).", "At a charge of +1, it has 6 I at 2.85 Å, where Sc had 6 I at 2.88 Å. At a charge of 0, with one unpaired electron and 91% of the atoms' spin on one Hf and one Sc, it has 6 I at 2.82 to 2.94 Å, where Sc had 6 I at 2.88 Å.", "At a charge of 0 the defect can capture a hole from the valence-band top, which frees 2.23 eV. The atoms then move, by 4.6 amu^½ Å in mass-weighted distance, and give 0.48 eV to phonons, so the emission peaks at 1.75 eV. Of that relaxation, 0.14 eV is the correction for the cell's size, mostly for the ions' polarisation beyond it. The motion and its forces are only those within the cell. By the forces that set off that motion, the phonons' mean energy is 20 meV, and so the Huang–Rhys factor is 24. That makes the band 0.23 eV wide at half its height in the cold, and 0.38 eV at 300 K. The two states' parabolas cross 1.6 eV up, which is the classical barrier to capture without light. Any error in HSE06's gap passes into these energies. Stiff modes rule the phonons' mean energy, so the Huang–Rhys factor is a lower bound. This isn't the light of a transition within Hf's own d or f shells, which wasn't calculated. In our tests in GaN, this method's emission peaks were 0.15 to 0.9 eV too low.", "Where Hf has a partly filled d or f shell, its levels are less sure, since r²SCAN misplaces such a shell. At a charge of −1 the extra electrons spread widely from each of the search's usual starting structures that settled in PBEsol, whose conduction band lies too low. So four distorted starting structures were relaxed again at a k-point where that band lies 0.08 eV higher. None gave a settled structure with those electrons localised in the gap. A DX centre isn't ruled out.", "I₂ is taken as no richer than at 1000 K and 1 bar, and all else is at 0 K. With the Fermi level less than 1.82 eV above the valence-band top its energy is below zero, so it would form until it had pushed the Fermi level back.", "At a charge of −1, where it isn't stable, the last carriers may be the band's own, which only so small a cell holds near the defect. Only the nearest neighbours are listed, so longer bonds may be left out. HSE06 often makes so wide a gap too narrow, by a few tenths of an eV or, in the widest, by over 2 eV, so levels may lie further from one edge or both than is given, and one just inside the true gap may be missed. The edges' error also passes into the formation energies of charged states, and of those with a shallow or localised carrier."], "on_the_method": {"known_error": "Twenty donors' levels were 0.15 eV from measured ones on average, but the seven deeper than 0.1 eV were 0.4 off and the worst 1.4; formation energies were 0.5 eV off for Schottky and Frenkel pairs, nearly all in halides, and a like calculation of neutral oxygen vacancies was 0.8 eV off."}}, "run_times": {"this_property": ["Our DFT code, r²SCAN single point, 2 runs (8 atoms): 8 s (50 k-points) and 11 s (162 k-points) on 4 vCPUs (AMD EPYC).", "Our DFT code, r²SCAN single point with band energies, 3 runs (8 atoms, 50 k-points): from 12 s (bands at 19 k-points) to 16 s (bands at 41 k-points) on 4 vCPUs (AMD EPYC), summing to 41 s.", "Our DFT code, HSE06 single point with band energies (8 atoms, 50 k-points, bands at 3 k-points): 2.4 min on 16 vCPUs (Intel Xeon).", "Our DFT code, r²SCAN single point with band energies (8 atoms, 4×4×4 k-mesh, bands at 4 k-points): 8 s on 4 vCPUs (Intel Xeon).", "Our DFT code, r²SCAN DFPT Γ-point phonons, permittivity and Born charges with their ground state (8 atoms, 4×4×4 k-mesh, further k-points of its own for the field's response): 45 s on 16 vCPUs (Intel Xeon).", "pydefect, finite-size charge corrections, 13 runs: 2 to 4 s each on 4 vCPUs (AMD EPYC), summing to 38 s.", "Its runs, timed or not, include those on the perfect crystal, and any on an element, but not those behind its hull of competing phases."]}}